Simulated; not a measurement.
{"reaction": "[AlCl(H₂O)₅]²⁺ + Cl⁻ ⇌ [AlCl₂(H₂O)₄]⁺ + H₂O", "what": "Binding of Cl⁻, to give Al(III) with 2 × chloride, at a net charge of +1", "ligand": {"name": "chloride", "as_a_neutral_molecule": "HCl", "SMILES_without_its_movable_protons,_and_with_its_donors_numbered": "[Cl-:1]"}, "about": "An equilibrium in water at 25 °C and infinite dilution, of the sort that decides what wet etches, cleans and polishes dissolve and keep in solution. A complex here has one central atom, and is given in its lowest form found, with whatever number of bound waters that has. Ions and ligands are crossed to fill series, so many of these species would really precipitate, polymerise or react further, or form too slowly to be seen, and none of that is considered.", "series": ["Binding of Cl⁻, to give M(III) with 2 × chloride, at a net charge of +1", "Binding of L, with a charge of −1, to give Al(III) with 2 × L, at a net charge of +1", "Binding of Cl⁻, to give Al(III) with n × chloride, at a net charge of +3 − n"], "method": {"solvent": "There are two models of the water, both inside a continuum. The fuller one gives each solute 12 explicit outer waters, beyond any that are bound to its centre. The other has no outer waters. The continuum has no hydrogen bonds, and hydrates small or highly charged ions too weakly, so without outer waters a reaction that neutralises charge is often too favourable by many powers of ten.", "structures": "The learned potential OrbMol-v2, with a cheap continuum and corrections from DFT, searched the number of bound waters, the donors, the protons' places, the shape and the conformation. The lowest forms were then relaxed in B3LYP-D4 by PySCF, in C-PCM water with SMD's radii, with def2-SVP on H to F, def2-TZVP on heavier atoms (less the main groups' f functions), and diffuse functions on N, chalcogens and halogens. They were ranked by their free energy in ωB97M-V, the main method, less 8 kJ/mol for each bound water, which is our estimate of its gain from outer waters. The lowest was given outer waters, as were any close second and any likely form with one or two more bound waters, which may last only among outer ones. The lowest of those was then taken, by that method and the potential's vibrations, or by DFT's own where those were in doubt. It's used in every method. The model with no outer waters uses the form from which that cluster was begun, which needn't be its own lowest. Except under its clusters, a species is described below as it is with no outer waters.", "outer_waters": "The learned potential searched about 250 arrangements of the outer waters on that form, and B3LYP-D4 relaxed the whole of the likeliest cluster in which the solute keeps its protons and ligands. Its vibrations are from one-sided differences of DFT's forces, less the potential's estimate of their anharmonic error. A solute X has the chemical potential of X(H₂O)₁₂, less that of (H₂O)₁₂ at a twelfth of the liquid's concentration. One minimum so stands for the liquid's many arrangements. Bound waters may come off as it relaxes, which leaves more than 12 outer ones, and those further ones are subtracted at water's own chemical potential. The solute's conformation isn't searched again among the waters, so it may keep an inner hydrogen bond that they would really open. A free ligand, or an ion with only water's ligands, usually has the mean of two or three independent searches. Any CCSD(T) value with outer waters is ωB97M-V's, plus what CCSD(T) changes in the reaction without them, in which each proton is for this counted as H₃O⁺ less H₂O. There is none if a species has another form among the waters.", "free_energies": "All methods share the terms for nuclear motion: a rigid rotor with B3LYP-D4's unscaled harmonic vibrations, from differences of its forces, with Grimme's free-rotor entropy for modes under about 100 cm⁻¹. Small imaginary wavenumbers, which waters' nearly free turns often give, count as real. The terms include the spin's multiplicity and the symmetry number, which for a complex and its clusters is that of its donors on the nearest ideal polyhedron, halved if it's chiral and its ligand isn't. A linear complex has the whole molecule's, if that is larger. Other forms, conformers and orbital degeneracy aren't counted. Solutes are at 1 mol/L, and water is the pure liquid.", "energies": "Final energies are single points by PySCF, in the def2-TZVPD basis with density fitting, in SMD's continuum of water at 25 °C, with SMD18's radii for Br and I and at least 2 Å for each metal. Elements past Kr have def2's scalar-relativistic core potentials, and there is no other relativity, no spin–orbit coupling and no counterpoise correction. The second continuum is C-PCM, with 1.2 times the van der Waals radii (1.32 Å for H, and at least 2.4 Å for metals) and no surface tensions. The values in a vacuum are on the same structures. There most ions with two or more negative charges don't bind their last electrons, which only the basis holds in. CCSD(T) is a composite estimate of its basis limit in a vacuum, with ωB97M-V's solvation energy added: Hartree–Fock in quadruple zeta, MP2's correlation extrapolated from triple and quadruple zeta (both by PySCF), and Psi4's DLPNO-CCSD(T) less its local MP2 in triple zeta, with its normal cut-offs, but for a tight one on pairs and looser ones on triples. The bases are jun-cc-pV(n+d)Z for H, B to F and Al to Cl, cc-pwCVnZ for the d block, and aug-cc-pwCVnZ less its highest diffuse shell for the heavier p block, with core potentials from Cu on. The d block's outer cores and the heavier p block's d shells are correlated, and other cores are frozen. On 14 small reactions of ours, the local approximation was 0.014 eV (0.6% of their mean size) from canonical CCSD(T) on average, and at most 0.04 eV (3%), and bound every complex a little too weakly.", "water": "With outer waters, a water molecule's chemical potential is the step from (H₂O)₁₂ to (H₂O)₁₃, by the means of about 16 searches of each. Without them, it's that of one molecule in the continuum, at 55.34 mol/L.", "properties": "Charges, spins and Wiberg's bond orders are of ωB97M-V's orbitals in SMD, in intrinsic atomic orbitals that are built on the free atoms' Hartree–Fock orbitals. The frontier levels are that calculation's too, where the lowest empty one is often a diffuse state, and the dipole is about the centre of mass.", "tests": "Of 464 species that were searched again with twice the starts, 13 came out over 14 kJ/mol lower with outer waters, which is 2.5 powers of ten in a constant, and 13 as much higher. The largest fall was 25 kJ/mol. Of 925 searches of outer waters on ions that had several, 1 ended over 25 kJ/mol above their middle one, or the lower of two. Such a stray is left out, but wouldn't be noticed in a complex with a ligand, which nearly always has only one. In 189 reactions with no outer waters, ωB97M-V/def2-QZVPPD was 2.9 kJ/mol from the main method on average (4.2% of their free energies' mean size). In 189 reactions with no outer waters, ωB97M-V by Psi4 was 0.9 kJ/mol from the main method on average (1.3% of their free energies' mean size).", "runs": "The runs below include those on rival forms, whose warnings needn't apply to the forms that are used."}, "doubts": ["Some of these results are doubtful; see the notes after them."], "results": [{"model": "with 12 outer waters", "equation": "[AlCl(H₂O)₅]²⁺ + Cl⁻ ⇌ [AlCl₂(H₂O)₄]⁺ + H₂O", "known_error": "Against 553 binding constants that were measured, or follow from measured constants, ωB97M-V's values with 12 outer waters were 2.5 powers of ten off on average (50% of their mean size), with a mean error of +1.8. The other methods' average misses were: PBE0-D3(BJ) 3.3, r²SCAN-D4 2.9, CCSD(T) 2.5 (on 131). Between like-charged cases that differ only in the ion or the ligand, the 2741 changes were off by 67% of their measured mean size, and 92% of the 1754 of a power of ten or more had the right sign. Within one oxidation state, the 2708 changes were off by 67% of their measured mean size, and 92% of the 1736 of a power of ten or more had the right sign. The check of ωB97M-V, whose marks were 2 powers of ten, 50% and 85%, was missed. For the 270 with a ligand that we class, like this one, as binding by one donor, the mean error was +0.3, with a standard deviation of 1.9. For the 137 with this case's charges, the mean error was +1.3, with a standard deviation of 2.0. For the 10 with this ion, the mean error was +3.8, with a standard deviation of 4.7. For the 39 with this ligand, the mean error was −1.0, with a standard deviation of 2.0.", "scatter": "Independent searches of one solute's outer waters scatter by about 6 kJ/mol, which here is a standard deviation of about 1.5 in the value.", "log₁₀ K of binding": {"ωB97M-V": -5.9, "PBE0-D3(BJ)": -5.9, "r²SCAN-D4": -6.5, "CCSD(T)": -4.8}, "agreement": "The 4 methods agree in sign, and span 1.7, or 29% of ωB97M-V's value. They share the structures and the model of the water, whose errors aren't in that spread."}, {"model": "with no outer waters", "equation": "[AlCl(H₂O)₅]²⁺ + Cl⁻ ⇌ [AlCl₂(H₂O)₄]⁺ + H₂O", "known_error": "Against 553 binding constants that were measured, or follow from measured constants, ωB97M-V's values with no outer waters were 9.3 powers of ten off on average (185% of their mean size), with a mean error of +9.3. The other methods' average misses were: PBE0-D3(BJ) 10.0, r²SCAN-D4 10.1, LC-ωPBE-D3(BJ) 10.4, CCSD(T) 9.1 (on 188). Between like-charged cases that differ only in the ion or the ligand, the 2741 changes were off by 121% of their measured mean size, and 93% of the 1754 of a power of ten or more had the right sign. Within one oxidation state, the 2708 changes were off by 120% of their measured mean size, and 93% of the 1736 of a power of ten or more had the right sign. The check of ωB97M-V, whose marks were 2 powers of ten, 50% and 85%, was missed. For the 270 with a ligand that we class, like this one, as binding by one donor, the mean error was +6.9, with a standard deviation of 5.1. For the 137 with this case's charges, the mean error was +7.7, with a standard deviation of 4.2. For the 10 with this ion, the mean error was +20.4, with a standard deviation of 11.9. For the 39 with this ligand, the mean error was +8.3, with a standard deviation of 4.2.", "log₁₀ K of binding": {"ωB97M-V": 6.0, "PBE0-D3(BJ)": 6.7, "r²SCAN-D4": 6.1, "LC-ωPBE-D3(BJ)": 7.1, "CCSD(T)": 7.1}, "agreement": "The 5 methods agree in sign, and span 1.1, or 18% of ωB97M-V's value. They share the structures and the model of the water, whose errors aren't in that spread.", "in_another_continuum": {"ωB97M-V in C-PCM": 7.1}}], "free_energy's_parts_kJ_per_mol": {"ωB97M-V energy in a vacuum": -916.2, "ωB97M-V SMD solvation": 891.5, "B3LYP-D4 nuclear motion, with spin and symmetry": -9.5, "total with no outer waters": -34.2, "ωB97M-V change to the model with outer waters": 67.9, "total with 12 outer waters": 33.7}, "species": [{"species": "[AlCl(H₂O)₅]²⁺", "spin": "singlet", "coordination_number": 6, "shape": "octahedral", "opposite_each_other": ["Cl and H₂O", "H₂O and H₂O", "H₂O and H₂O"], "bonds_to_the_centre": [{"donor": "Cl", "B3LYP-D4_lengths_Å": [2.239], "ωB97M-V_bond_orders": [0.71]}, {"donor": "H₂O", "B3LYP-D4_lengths_Å": [1.915, 1.915, 1.932, 1.935, 1.935], "ωB97M-V_bond_orders": [0.36, 0.37, 0.35, 0.35, 0.35]}], "ωB97M-V_charges_e": {"Al": 1.41, "Cl": -0.52, "H₂O, on average": 0.22}, "most_positive_proton": {"on": "O", "ωB97M-V_charge_e": 0.459, "B3LYP-D4_bond_length_Å": 0.973}, "ωB97M-V_levels_eV": {"highest filled": -10.682, "lowest empty": 0.241}, "ωB97M-V_dipole_D": 12.02, "ωB97M-V_SMD_solvation_energy_kJ_per_mol": -989.3, "CCSD_T1_diagnostic": 0.0082, "B3LYP-D4_zero_point_energy_kJ_per_mol": 337.8, "symmetry_number": 4, "searched": {"relaxations by the learned potential": 264, "constitutions ranked by DFT": 7, "forms that DFT began to relax": 6}, "its_clusters_with_outer_waters": [{"hydrogen_bonds_given_to_the_outer_waters": 10, "hydrogen_bonds_taken_from_them": 0, "ωB97M-V_charge_on_them_e": 0.88, "B3LYP-D4_bonds_to_the_centre_Å": {"Cl": [2.327], "H₂O": [1.901, 1.905, 1.913, 1.921, 1.921]}, "ωB97M-V_chemical_potential_less_that_with_no_outer_waters_kJ_per_mol": -77.9}]}, {"species": "Cl⁻", "spin": "singlet", "ωB97M-V_most_negative_donor's_charge_e": -1.0, "ωB97M-V_levels_eV": {"highest filled": -8.9, "lowest empty": 2.17}, "ωB97M-V_dipole_D": 0.0, "ωB97M-V_SMD_solvation_energy_kJ_per_mol": -269.7, "CCSD_T1_diagnostic": 0.0066, "B3LYP-D4_zero_point_energy_kJ_per_mol": 0.0, "symmetry_number": 1, "its_clusters_with_outer_waters": [{"hydrogen_bonds_given_to_the_outer_waters": 0, "hydrogen_bonds_taken_from_them": 4, "ωB97M-V_charge_on_them_e": -0.25, "ωB97M-V_chemical_potential_less_that_with_no_outer_waters_kJ_per_mol": -32.2}, {"hydrogen_bonds_given_to_the_outer_waters": 0, "hydrogen_bonds_taken_from_them": 4, "ωB97M-V_charge_on_them_e": -0.27, "ωB97M-V_chemical_potential_less_that_with_no_outer_waters_kJ_per_mol": -30.5}, {"hydrogen_bonds_given_to_the_outer_waters": 0, "hydrogen_bonds_taken_from_them": 4, "ωB97M-V_charge_on_them_e": -0.26, "ωB97M-V_chemical_potential_less_that_with_no_outer_waters_kJ_per_mol": -31.9}]}, {"species": "[AlCl₂(H₂O)₄]⁺", "spin": "singlet", "coordination_number": 6, "shape": "octahedral", "opposite_each_other": ["Cl and Cl", "H₂O and H₂O", "H₂O and H₂O"], "bonds_to_the_centre": [{"donor": "Cl", "B3LYP-D4_lengths_Å": [2.255, 2.256], "ωB97M-V_bond_orders": [0.66, 0.66]}, {"donor": "H₂O", "B3LYP-D4_lengths_Å": [1.953, 1.953, 1.957, 1.958], "ωB97M-V_bond_orders": [0.34, 0.34, 0.34, 0.34]}], "ωB97M-V_charges_e": {"Al": 1.24, "Cl, on average": -0.54, "H₂O, on average": 0.21}, "most_positive_proton": {"on": "O", "ωB97M-V_charge_e": 0.451, "B3LYP-D4_bond_length_Å": 0.973}, "ωB97M-V_levels_eV": {"highest filled": -10.861, "lowest empty": 0.324}, "ωB97M-V_dipole_D": 3.99, "ωB97M-V_SMD_solvation_energy_kJ_per_mol": -336.6, "CCSD_T1_diagnostic": 0.0082, "B3LYP-D4_zero_point_energy_kJ_per_mol": 270.8, "symmetry_number": 8, "searched": {"relaxations by the learned potential": 264, "constitutions ranked by DFT": 10, "forms that DFT began to relax": 6}, "B3LYP-D4_harmonic_wavenumbers_cm⁻¹": "102i 106 122 131 140 154 179 196 204 233 240 244 248 252 294 347 376 396 406 410 429 485 488 651 671 678 745 1572 1574 1576 1583 3716 3719 3720 3724 3788 3788 3791 3793", "B3LYP-D4_atoms_Å": "Al 0.000 0.000 0.000; Cl -2.218 -0.385 -0.139; Cl 2.221 0.369 0.139; O -0.301 1.235 1.489; O 0.168 -1.478 1.266; O 0.310 -1.265 -1.456; O -0.171 1.455 -1.297; H -0.424 -1.489 -2.054; H -1.032 1.894 -1.413; H 0.939 -1.508 1.858; H 0.378 1.899 1.700; H -0.609 -1.735 1.793; H 0.511 2.147 -1.339; H 1.109 -1.172 -2.004; H -1.167 1.670 1.586", "its_clusters_with_outer_waters": [{"hydrogen_bonds_given_to_the_outer_waters": 8, "hydrogen_bonds_taken_from_them": 3, "ωB97M-V_charge_on_them_e": 0.6, "B3LYP-D4_bonds_to_the_centre_Å": {"Cl": [2.365, 2.412], "H₂O": [1.884, 1.888, 1.892, 1.93]}, "ωB97M-V_chemical_potential_less_that_with_no_outer_waters_kJ_per_mol": -50.6}], "the_first_cluster's_B3LYP-D4_atoms_Å": "Al 0.000 0.000 0.000; Cl -2.257 -0.600 0.603; Cl 2.280 0.538 -0.323; O 0.001 1.231 1.486; O 0.533 -1.438 1.101; O -0.027 -1.128 -1.518; O -0.650 1.371 -1.116; H 0.396 -2.035 -1.456; H -1.334 1.260 -1.836; H 1.415 -1.902 1.037; H 0.651 1.982 1.445; H 0.121 -1.593 1.995; H -0.320 2.315 -1.113; H 0.273 -0.725 -2.395; H -0.876 1.651 1.718; O -1.330 0.471 -5.422; H -1.171 1.256 -5.968; H -1.834 0.797 -4.639; O -2.494 1.090 -3.015; H -2.934 0.226 -2.790; H -3.188 1.764 -2.952; O -3.422 -1.332 -2.268; H -3.132 -1.248 -1.334; H -4.385 -1.444 -2.221; O 0.826 -0.100 -3.786; H 0.097 0.079 -4.426; H 1.204 0.785 -3.579; O 2.773 -2.797 0.763; H 3.025 -3.458 1.459; H 3.562 -2.262 0.589; O -0.768 -1.803 3.386; H -1.637 -1.484 3.088; H -0.506 -1.185 4.088; O 2.030 2.305 -2.936; H 2.277 1.800 -2.133; H 1.411 2.970 -2.579; O 0.345 3.815 -1.132; H -0.280 4.556 -1.119; H 0.815 3.837 -0.266; O 3.316 -4.652 2.668; H 3.936 -5.337 2.371; H 3.722 -4.289 3.472; O 1.626 3.393 1.285; H 1.641 4.016 2.029; H 2.550 3.131 1.143; O -2.406 2.246 2.036; H -2.590 3.055 1.533; H -2.876 1.539 1.555; O 1.144 -3.504 -1.349; H 1.828 -3.356 -0.655; H 1.637 -3.716 -2.157"}], "notes_on_the_results": {"doubts": ["[AlCl₂(H₂O)₄]⁺: It has an imaginary wavenumber of 102i cm⁻¹, which was counted as real, so it may not be a minimum.", "[AlCl₂(H₂O)₄]⁺: In a cluster with outer waters: It has an imaginary wavenumber of 142i cm⁻¹, which was counted as real, so it may not be a minimum."]}, "run_times": ["a search by a learned potential (OrbMol-v2, with a cheap continuum), with single points by B3LYP-D4 in C-PCM water in PySCF, 3 runs (3 to 20 atoms): 18 to 126 s each on 8 vCPUs (AMD EPYC).", "relaxation of the likeliest forms by B3LYP-D4 in C-PCM water, in PySCF, 3 runs (15 to 17 atoms): 116 to 441 s each on 8 vCPUs (AMD EPYC).", "a search by a learned potential (OrbMol-v2, with a cheap continuum), with single points and forces by B3LYP-D4 in C-PCM water in PySCF, 2 runs (18 to 20 atoms): 163 to 177 s each on 8 vCPUs (AMD EPYC).", "relaxation of the likeliest forms by B3LYP-D4 in C-PCM water, in PySCF (3 atoms): 17 s on 4 vCPUs (AMD EPYC).", "vibrations by B3LYP-D4 in C-PCM water, in PySCF (3 atoms): 5 s on 4 vCPUs (AMD EPYC).", "def2-TZVPD single points in PySCF, in four functionals in SMD water, and in ωB97M-V also in C-PCM and a vacuum, 8 runs (1 to 17 atoms): 9 to 235 s each on 4 vCPUs (AMD EPYC, Intel Xeon).", "vibrations by B3LYP-D4 in C-PCM water, in PySCF, 2 runs (15 to 17 atoms): 175 to 205 s each on 16 vCPUs (Intel Xeon).", "a search of outer waters by a learned potential (OrbMol-v2, with a cheap continuum), 5 runs (37 to 53 atoms): 419 to 775 s each on 32 vCPUs (AMD EPYC, Intel Xeon).", "relaxation with outer waters by B3LYP-D4 in C-PCM water, in PySCF, 5 runs (37 to 53 atoms): 310 to 1,061 s each on 16 vCPUs (AMD EPYC, Intel Xeon).", "vibrations with outer waters by B3LYP-D4 in C-PCM water, in PySCF, 7 runs (37 to 53 atoms): 642 to 1,712 s each on 32 vCPUs (AMD EPYC).", "def2-TZVPD single points in PySCF, in three functionals in SMD water, 2 runs (51 to 53 atoms): 881 to 958 s each on 16 vCPUs (AMD EPYC, Intel Xeon).", "single point by B3LYP-D4 in C-PCM water, in PySCF (1 atoms): 11 s on 4 vCPUs (AMD EPYC).", "def2-TZVPD single points in PySCF, in three functionals in SMD water, 3 runs (37 atoms): 535 to 639 s each on 8 vCPUs (AMD EPYC, Intel Xeon)."]}